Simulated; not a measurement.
{"formula": "Ba6AuP", "space_group": "P-31c", "property": "magnetic moments under pressure", "method": {"name": "r²SCAN, from cells of slightly less and more volume with the shape and atoms relaxed, at 0 K", "program": "dft", "known_error": "In our tests of r²SCAN on three strongly magnetic metals, the net moment's fall with pressure was within 12% of the measured one in two of them, but three times too small in YFe₂, and in 29 crystals whose d ln m/d ln V was 1 or more, another meta-GGA found no magnetic order in half, and typically differed by a factor of two in the rest."}, "notes": ["The values leave out spin–orbit coupling.", "The remaining notes are on the crystal's structure and ground state.", "r²SCAN can give a metal moments that are too large, or that the real one lacks, and can choose the wrong order."], "caution": "The crystal's structure or ground state is in some doubt; see the notes after the results.", "values": {"log_moment_slope_with_log_volume": null, "hydrostatic_bulk_modulus_GPa": null}, "structure": {"cell": {"a": 8.005, "c": 15.366}, "sites": [["Ba", "12i", 0.0046, 0.3229, 0.1237], ["Au", "2c", "1/3", "2/3", 0.25], ["P", "2b", 0, 0, 0]], "relaxed_in": "r²SCAN", "starting_structure": "a calculated one from the Alexandria database"}, "ground_state": {"method": "r²SCAN", "program": "dft", "energy_above_hull_meV_per_atom": 34, "magnetic_order": "ferromagnetic", "kind_of_order_is_decided_in_this_method": false}, "notes_on_the_results": {"notes": ["The moments end in another state, even with no strain, so the numbers that follow may be far off, and don't count as results. With 2% less and more volume (steps of 0.02 in ln V), and the shape and atoms relaxed, in the same magnetic order, the pressure changes by +0.28 and −0.26 GPa, which is a bulk modulus of 13.5 GPa. Each 1% of volume changes a by 0.37% and c by 0.27%. The integral of the spin density's size, which is 0.38 μB per atom, changes by +0.49% when squeezed and by −0.74% when stretched, so d ln m/d ln V is −0.31. The net moment changes by +0.018 and −0.022 μB per formula unit.", "The remaining notes are on the crystal's structure and ground state.", "The magnetic order is undecided, since no order with opposed spins was tried."]}, "run_times": {"this_property": ["r²SCAN relaxation in a fixed cell, 5 runs (16 atoms, 144 k-points, spin-polarised): from 53 s (1 step) to 3.3 min (3 steps) on 16 vCPUs (Intel Xeon), summing to 9.2 min."]}}